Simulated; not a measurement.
{"formula": "Y2GeO5", "space_group": "P2_1/c", "property": "spin–orbit splittings at the band edges", "method": {"name": "r²SCAN with spin–orbit coupling", "program": "dft", "known_error": "In our tests on 11 semiconductors with no atom heavier than tellurium, r²SCAN's split-off energies were typically 5% under the measured ones (in Carrier and Wei, arXiv:cond-mat/0403409), while its gaps are usually too narrow, and its spin splittings have had only one test against measurement (Sakano et al., arXiv:1205.3005)."}, "notes": ["The bands, and so the gap, were made self-consistent with spin–orbit coupling, with no atom moved.", "The crystal has an inversion, which with time reversal keeps every level twofold, so no band's spins are split.", "Coordinates of k are in the reciprocal axes of the conventional cell.", "The remaining notes are on the crystal's structure and ground state.", "The gap in r²SCAN is typically 20 to 30% too narrow, by our tests."], "values": {"r²SCAN_gap_without_the_coupling_eV": 4.61, "r²SCAN_gap_with_the_coupling_eV": 4.61, "valence_top_at": "near k = (0, 0.42, 0)", "conduction_bottom_at": "Γ", "valence_spin_splitting_meV": 0, "valence_spin_splitting_coefficient_α_eV_Å": 0, "conduction_spin_splitting_meV": 0, "conduction_spin_splitting_coefficient_α_eV_Å": 0}, "structure": {"cell": {"a": 9.33, "b": 6.914, "c": 6.77, "beta": 99.67}, "sites": [["Y", "4e", 0.0303, 0.1193, 0.2299], ["Y", "4e", 0.3496, 0.142, 0.9911], ["Ge", "4e", 0.2993, 0.6009, 0.9911], ["O", "4e", 0.105, 0.1206, 0.918], ["O", "4e", 0.1092, 0.6462, 0.9743], ["O", "4e", 0.2817, 0.0673, 0.2877], ["O", "4e", 0.3617, 0.0717, 0.6724], ["O", "4e", 0.4017, 0.691, 0.4921]], "relaxed_in": "r²SCAN", "starting_structure": "a calculated one from the Alexandria database"}, "ground_state": {"method": "r²SCAN", "program": "dft", "energy_above_hull_meV_per_atom": 0, "magnetic_order": "none"}, "notes_on_the_results": {"notes": ["Without the coupling, neither edge is a threefold level that lies clear of the other bands, so no split-off energy is given."]}, "run_times": {"this_property": ["r²SCAN+SOC single point with band energies (32 atoms, 24 k-points, with a search for the band edges over many further k-points): 26 s on 16 vCPUs (AMD EPYC)."]}}